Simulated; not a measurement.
{"formula": "CrF3", "space_group": "P4/mbm", "property": "band gap and magnetic moments under pressure", "method": {"name": "r²SCAN+U (U = 1 eV on Cr), from cells of slightly less and more volume with the shape and atoms relaxed, at 0 K", "program": "dft", "known_error": "In our tests of r²SCAN on nine mostly stiff crystals without moments, the gap's dE/d ln V was on average 1.0 eV from the measured one and its dE/dP 7 meV per GPa, though a soft crystal's error per GPa can be many times that, and those tests say nothing of a magnet's slopes."}, "notes": ["The remaining notes are on the crystal's structure and ground state.", "In our tests on five chlorides and bromides, the gap in r²SCAN with a U was up to 1.5 eV too narrow. We have tested no fluoride, whose gap may be several eV too narrow.", "r²SCAN+U can choose the wrong magnetic order, or give one to a crystal that really has none."], "values": {"gap_slope_with_pressure_meV_per_GPa": 16.5, "gap_slope_with_log_volume_eV": -1.2, "least_direct_gap_slope_with_log_volume_eV": -1.2, "log_moment_slope_with_log_volume": 0.06, "hydrostatic_bulk_modulus_GPa": 72.8}, "measured": ["Measured on CrF3 (R-3c): bulk modulus 29.2 GPa (high-pressure neutron powder diffraction)."], "structure": {"cell": {"a": 5.25, "c": 3.806}, "sites": [["Cr", "2a", 0, 0, 0], ["F", "2b", 0, 0, 0.5], ["F", "4g", 0.1914, 0.6914, 0]], "relaxed_in": "r²SCAN+U (U = 1 eV on Cr)", "starting_structure": "a guess, made by putting other elements into another crystal's structure, and relaxing or resizing it with learned potentials"}, "ground_state": {"method": "r²SCAN+U", "program": "dft", "energy_above_hull_meV_per_atom": 22, "band_gap_eV": 3.29, "magnetic_order": "antiferromagnetic"}, "notes_on_the_results": {"notes": ["With 2% less and more volume (steps of 0.02 in ln V), and the shape and atoms relaxed, in the same magnetic order, the pressure changes by +1.58 and −1.33 GPa, which is a bulk modulus of 72.8 GPa. Each 1% of volume changes a by 0.41% and c by 0.19%.", "The r²SCAN+U gap changes by +24 meV when squeezed and by −24 meV when stretched, so dE/d ln V is −1.20 eV and dE/dP is 16.5 meV per GPa.", "The gap stays direct, so the least direct gap has nearly the same slope.", "The integral of the spin density's size, which is 0.74 μB per atom, changes by −0.12% when squeezed and by +0.11% when stretched, so d ln m/d ln V is 0.06.", "The remaining notes are on the crystal's structure and ground state.", "The crystal lies 22 meV per atom above another structure of this formula, a measured one (COD 2102652) in space group R-3c."]}, "run_times": {"this_property": ["r²SCAN+U relaxation in a fixed cell, 5 runs (16 atoms, 245 k-points, spin-polarised): from 8 s (1 step) to 15 s (3 steps) on 16 vCPUs (AMD EPYC), summing to 61 s.", "r²SCAN+U single point with band energies, 3 runs (16 atoms, 245 k-points, bands at 29 k-points, spin-polarised): 8 to 10 s each on 16 vCPUs (AMD EPYC), summing to 26 s.", "Together these used 23 vCPU-minutes."]}}